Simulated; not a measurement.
{"formula": "SrFe3(PO4)3", "space_group": "Imma", "property": "surface energy and band edges", "of": {"face": "(0 1 1)", "termination": "Sr, with 2 O at 0.48 Å, half a plane of Fe at 0.88 Å, O at 1.56 Å and 2 P at 1.92 Å beneath it as cut"}, "method": {"name": "r²SCAN+U (U = 2.5 eV on Fe) on a slab", "program": "dft", "known_error": "Magnets with a gap are untested, and on ten faces of other crystals ionisation energies were on average 0.8 eV too low in r²SCAN and 0.4 eV off in HSE06, and up to 1.7 and 1.1 too low. No slab in those tests had a U."}, "notes": ["The slab was started in the crystal's magnetic order, and no other was tried at the face.", "The moments are sizes, for each element's outermost atoms, however deep those lie. Each is within a sphere whose radius is about 0.4 of its atom's shortest bond, so a change in that bond at the face changes the value by that alone.", "The cut isn't flat, but goes round some atoms.", "The cut breaks 10.2 Sr–O (2.65 to 2.69 Å) and 8.9 Fe–O (1.97 to 2.14 Å) bonds per nm², for the two new faces together.", "The slab is bare and stoichiometric. A learned potential (PET-OMat) chose its cut and starting positions, from which r²SCAN+U relaxed it, with its middle held. A reconstruction may have been missed.", "The remaining notes are on the crystal's structure and ground state.", "In our tests on oxides, the gap in r²SCAN with a U missed measured ones by 0.5 eV on average, and was about as often too wide as too narrow.", "r²SCAN+U can choose the wrong magnetic order, or give one to a crystal that really has none."], "caution": "Some of these results are doubtful; see the notes after them.", "structure": {"cell": {"a": 10.484, "b": 13.47, "c": 6.542}, "sites": [["Sr", "4e", 0, 0.25, 0.4002], ["Fe", "4a", 0, 0, 0], ["Fe", "8g", 0.25, 0.6321, 0.25], ["P", "4e", 0, 0.25, 0.9052], ["P", "8g", 0.25, 0.0733, 0.25], ["O", "8h", 0, 0.1574, 0.0417], ["O", "8i", 0.1164, 0.25, 0.76], ["O", "16j", 0.1386, 0.0012, 0.796], ["O", "16j", 0.2103, 0.1363, 0.4329]], "relaxed_in": "r²SCAN+U (U = 2.5 eV on Fe)", "starting_structure": "a measured one from the Crystallography Open Database", "slab": {"atoms": 228, "thickness_A": 17.7, "surface_cell": {"a": 10.48, "b": 14.97, "gamma": 90.0}}}, "values": {"surface_energy_J_per_m2": 0.87, "ionisation_energy_eV": 4.18, "electron_affinity_eV": 3.28, "gap_at_face_eV": 0.9, "tensile_surface_stress_averaged_over_directions_N_per_m": -0.5, "outer_atoms_move_out_from_slab_middle_A": {"Sr": {"least": -0.34, "greatest": -0.18}}, "moment_within_spheres_of_topmost_atoms_μB": {"Fe": 3.26}, "their_moment_within_spheres_in_the_crystal_μB": {"Fe": 4.03}}, "ground_state": {"method": "r²SCAN+U", "program": "dft", "energy_above_hull_meV_per_atom": 0, "magnetic_order": "antiferromagnetic"}, "notes_on_the_results": {"notes": ["A calculation of the band edges in HSE06 failed.", "In the slab's middle, the orbitals that have a U started from the crystal's own filling. Near its faces they went on from a thinner slab's, which had started from that too. The free atoms were slightly shaken. Some or all of the outer Fe ions ended in another filling than the crystal's. The outer ions' other fillings weren't searched, and one may lie lower."]}, "run_times": {"this_property": ["The learned potential PET-OMat, first guess at the structure, which DFT may not use (76 atoms): 13 s on 4 vCPUs (Intel Xeon).", "The learned potential PET-OMat, screening and relaxations of candidate slabs, 6 runs: from 10 s (at most 96 atoms) to 13 min (at most 200 atoms, 5 faces) on 16 vCPUs, summing to 28 min.", "r²SCAN+U relaxation in a fixed cell, 8 runs (spin-polarised): from 6.1 min (76 atoms, 45 k-points, 6 steps) to 64 min (152 atoms, 8 k-points, cell with vacuum, 17 steps) on 16 vCPUs (AMD EPYC), summing to 3.3 h.", "r²SCAN+U relaxation in a fixed cell, 3 runs (spin-polarised, cell with vacuum): from 12 min (152 atoms, 18 k-points, 2 steps) to 22 min (228 atoms, 6 k-points, 8 steps) on 32 vCPUs (AMD EPYC), summing to 53 min.", "r²SCAN+U single point, 13 runs (spin-polarised): from 42 s (76 atoms, 36 k-points) to 14 min (228 atoms, 10 k-points, cell with vacuum) on 16 vCPUs (AMD EPYC), summing to 62 min.", "r²SCAN+U single point, 3 runs (spin-polarised, cell with vacuum): from 17 min (152 atoms, 36 k-points) to 2.9 h (228 atoms, 36 k-points) on 32 vCPUs, summing to 3.8 h.", "r²SCAN+U single point with band energies, 5 runs (spin-polarised): from 20 s (76 atoms, 8 k-points, bands at 1 k-point) to 37 min (228 atoms, 10 k-points, bands at 17 k-points, cell with vacuum) on 16 vCPUs (AMD EPYC), summing to 76 min.", "HSE06 single point with band energies (76 atoms, 4 k-points, bands at 4 k-points, spin-polarised): 1.8 min on 32 vCPUs (AMD EPYC).", "HSE06 single point, with its SCF unconverged, 4 runs (spin-polarised, cell with vacuum): from 22 min (76 atoms, 6 k-points) to 2.1 h (152 atoms, 3 k-points) on 32 vCPUs, summing to 4.5 h.", "HSE06 single point, out of memory (152 atoms, 4 k-points, spin-polarised, cell with vacuum): 3.0 min on 32 vCPUs (Intel Xeon).", "Together these used 395 vCPU-hours.", "These runs were for 4 cuts of its faces together."]}}